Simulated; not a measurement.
{"formula": "SrPdAgGa2", "space_group": "P4/nmm", "property": "Bader charges", "method": {"name": "r²SCAN, with Bader's analysis of the density", "program": "our DFT code", "known_error": "In our tests on over 100 crystals, our DFT code's and VASP's mean charges of an element differed by 0.01 e in the median, and by about 0.3 e at most, in perchlorates, where our DFT code's match a calculation with all the electrons."}, "notes": ["Sites are numbered by element in the order of the structure's list, and are given only where an element's atoms differ by 0.05 e or more.", "A Bader charge is not an oxidation state: in a salt it's usually smaller, and in an alloy it also counts how the atoms share the space.", "Our own script averages the atoms' charges, and gives any maximum of the density on a bond between two like atoms of a non-metal or metalloid to those atoms.", "Electrons between the atoms, as in an electride, count as an atom's unless the density has a maximum there."], "structure": {"origin_choice": 2, "cell": {"a": 4.422, "c": 10.727}, "sites": [["Sr", "2c", 0.25, 0.25, 0.2433], ["Pd", "2a", 0.75, 0.25, 0], ["Ag", "2c", 0.25, 0.25, 0.6411], ["Ga", "2b", 0.75, 0.25, 0.5], ["Ga", "2c", 0.25, 0.25, 0.8889]], "relaxed_in": "r²SCAN", "starting_structure": "a calculated one from the Open Quantum Materials Database"}, "values": {"mean_charges_e": {"Sr": 1.42, "Pd": -0.76, "Ag": -0.76, "Ga": 0.05}, "charges_of_unlike_sites_e": {"Ga1": -0.04, "Ga2": 0.14}, "mean_basin_volumes_Å3": {"Sr": 19.1, "Pd": 22.3, "Ag": 25.1, "Ga": 19.1}}, "ground_state": {"method": "r²SCAN", "program": "our DFT code", "energy_above_hull_meV_per_atom": 51, "magnetic_order": "none"}, "run_times": {"this_property": ["Our DFT code, r²SCAN single point with Bader charges (10 atoms, 432 k-points): 29 s on 4 vCPUs (AMD EPYC)."]}}